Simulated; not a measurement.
{"formula": "TiC", "space_group": "Fm-3m", "property": "Bader charges", "method": {"name": "r²SCAN, with Bader's analysis of the density", "program": "our DFT code", "known_error": "In our tests on over 100 crystals, our DFT code's and VASP's mean charges of an element differed by 0.01 e in the median, and by about 0.3 e at most, in perchlorates, where our DFT code's match a calculation with all the electrons."}, "notes": ["A Bader charge is not an oxidation state: in a salt it's usually smaller, and in an alloy it also counts how the atoms share the space.", "Our own script averages the atoms' charges, and gives any maximum of the density on a bond between two like atoms of a non-metal or metalloid to those atoms.", "Electrons between the atoms, as in an electride, count as an atom's unless the density has a maximum there."], "values": {"mean_charges_e": {"Ti": 1.79, "C": -1.79}, "mean_basin_volumes_Å3": {"Ti": 7.8, "C": 12.5}}, "structure": {"cell": {"a": 4.328}, "sites": [["Ti", "4a", 0, 0, 0], ["C", "4b", 0.5, 0.5, 0.5]], "relaxed_in": "r²SCAN", "starting_structure": "a measured one from the Crystallography Open Database"}, "ground_state": {"method": "r²SCAN", "program": "our DFT code", "energy_above_hull_meV_per_atom": 0, "magnetic_order": "none"}, "run_times": {"this_property": ["Our DFT code, r²SCAN single point with Bader charges (2 atoms, 22×22×22 k-mesh): 3 s on 4 vCPUs (AMD EPYC)."]}}